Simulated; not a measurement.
{"formula": "CsAg5Te3", "space_group": "P4_2/mnm", "property": "an insulator's quasiparticle gap, as photoemission measures it", "method": {"name": "G₀W₀, starting from the crystal as relaxed in r²SCAN+rVV10", "program": "dft", "settings": {"start": "r²SCAN"}, "as_run": ["G₀W₀ from r²SCAN, by the DFT code, on the structure that r²SCAN+rVV10 relaxed in the DFT code, with the screening's full dependence on frequency and without spin–orbit coupling or phonons."], "by_quantity": ["band gap, least direct gap: G₀W₀ from r²SCAN"], "in_general": "One step of many-body perturbation theory corrects a starting functional's band edges for screened exchange and correlation. Excitons, phonons and spin–orbit coupling, which usually lower absorption edges, are left out. Started from r²SCAN it averaged 0.1 eV above 24 simple solids' measured gaps, and started from HSE06 0.3, scattering by 0.2. Those tests extrapolated the basis, where this calculation takes the DFT code's correction for it, and their errors needn't hold where compact d or f levels form a band edge. The DFT code calculates the quasiparticle levels. Our own scripts extrapolate them in k-points, apply the DFT code's correction for the incomplete basis, interpolate the corrections onto the crystal's denser bands, and for heavy atoms may estimate spin–orbit coupling from its effect in r²SCAN."}, "notes": ["G₀W₀ from r²SCAN, by the DFT code, on the structure that r²SCAN+rVV10 relaxed in the DFT code, with the screening's full dependence on frequency and without spin–orbit coupling or phonons."], "caution": "Some of these results are doubtful; see the notes after them.", "values": {"band_gap_by_G₀W₀_from_r²SCAN_in_eV": 0.56, "least_direct_gap_by_G₀W₀_from_r²SCAN_in_eV": 0.56, "excess_of_the_least_direct_gap_over_the_band_gap_by_G₀W₀_from_r²SCAN_in_eV": 0}, "structure": {"cell": {"a": 14.619, "c": 4.547}, "sites": [["Cs", "4f", 0.1114, 0.1114, 0], ["Ag", "4g", 0.1802, 0.8198, 0], ["Ag", "8i", 0.0143, 0.3977, 0], ["Ag", "8i", 0.211, 0.415, 0], ["Te", "4f", 0.3998, 0.3998, 0], ["Te", "8i", 0.1765, 0.6146, 0]], "relaxed_in": "r²SCAN+rVV10", "starting_structure": "a measured one from the Crystallography Open Database"}, "notes_on_the_results": {"notes": ["Band gap by G₀W₀: 0.56 eV, direct, at Γ.", "In r²SCAN without rVV10, G₀W₀'s two edge states lie 0.20 eV apart. With bare exact exchange in place of r²SCAN's exchange and correlation they would lie 5.1 eV apart, so screening takes back 4.6 eV. The quasiparticles' weights Z are 0.68 at the top and 0.69 at the bottom.", "Convergence: 6 k-points, with the screening and the empty bands cut off at 100 eV, give an unconverged 0.34 eV between the final edge states. Extrapolating the mesh, from 3 and 6 points, changes that by +0.06 eV. The DFT code's own correction for the incomplete basis, taken from two further runs on that finer mesh, one without it and one with it and with the program's own choice of bands and screening cutoff, changes those states' separation by +0.16 eV. The numerical error is about ±0.26 eV, mostly from the basis. That error's share from the basis isn't measured for this crystal, but is taken as 40% of the correction, and at least 0.25 eV.", "So narrow a gap in r²SCAN screens too strongly, and one step of GW from it is unreliable. The compact d levels of Ag converge very slowly with the basis in GW, so where they form a band edge, the gap rests on the DFT code's correction for that basis, and may be off by a few tenths of an eV. Spin–orbit coupling narrows r²SCAN's gap by 0.10 eV, and with its effect on each edge G₀W₀ would give about 0.47 eV."], "on_the_method": {"caveats": ["So narrow a gap in r²SCAN screens too strongly, and one step of GW from it is unreliable. The compact d levels of Ag converge very slowly with the basis in GW, so where they form a band edge, the gap rests on the DFT code's correction for that basis, and may be off by a few tenths of an eV.", "The numerical error is about ±0.26 eV, mostly from the basis. That error's share from the basis isn't measured for this crystal, but is taken as 40% of the correction, and at least 0.25 eV."], "uncertainty_of_the_calculation": {"band gap": "0.26 eV"}}}, "run_times": {"this_calculation": ["G₀W₀@r²SCAN quasiparticle energies with their ground state (36 atoms, 3 k-points, 2,511 bands, 100 eV screening cutoff): 95 s on 16 vCPUs (AMD EPYC).", "G₀W₀@r²SCAN quasiparticle energies with their ground state (36 atoms, 6 k-points, 2,511 bands, 100 eV screening cutoff): 2.9 min on 60 vCPUs (AMD EPYC).", "G₀W₀@r²SCAN quasiparticle energies without the basis correction, with their ground state (36 atoms, 6 k-points, 2,511 bands, 100 eV screening cutoff): 7.9 min on 16 vCPUs (Intel Xeon).", "G₀W₀@r²SCAN quasiparticle energies with the basis correction, with their ground state (36 atoms, 6 k-points, 1,540 bands, 101 eV screening cutoff): 5.3 min on 16 vCPUs (Intel Xeon).", "r²SCAN+rVV10 single point with band energies (36 atoms, 32 k-points, bands at 2 k-points): 28 s on 16 vCPUs (Intel Xeon).", "r²SCAN single point (36 atoms, 12 k-points): 41 s on 4 vCPUs (AMD EPYC).", "r²SCAN single point (36 atoms, 40 k-points): 25 s on 16 vCPUs (AMD EPYC).", "r²SCAN single point with band energies, 3 runs (36 atoms): from 27 s (32 k-points, bands at 3 k-points) to 40 s (32 k-points, bands at 33 k-points) on 16 vCPUs, summing to 95 s.", "r²SCAN+SOC single point with band energies, 2 runs (36 atoms, 16 k-points): 84 s (bands at 8 k-points) and 3.1 min (with a search for the band edges over many further k-points) on 16 vCPUs (AMD EPYC).", "Together these used 8.7 vCPU-hours."]}}